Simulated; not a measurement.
{"formula": "Nb3Fe8Rh", "space_group": "P3m1", "property": "Bader charges", "method": {"name": "r²SCAN, with Bader's analysis of the density", "program": "our DFT code", "known_error": "In our tests on over 100 crystals, our DFT code's and VASP's mean charges of an element differed by 0.01 e in the median, and by about 0.3 e at most, in perchlorates, where our DFT code's match a calculation with all the electrons."}, "notes": ["Sites are numbered by element in the order of the structure's list, and are given only where an element's atoms differ by 0.05 e or more.", "A Bader charge is not an oxidation state: in a salt it's usually smaller, and in an alloy it also counts how the atoms share the space.", "Our own script averages the atoms' charges, and gives any maximum of the density on a bond between two like atoms of a non-metal or metalloid to those atoms.", "Electrons between the atoms, as in an electride, count as an atom's unless the density has a maximum there.", "The remaining notes are on the crystal's structure and ground state.", "r²SCAN puts the magnetic metals Cr, Fe and Co too low in energy beside many of their compounds, so one that has been made can seem unstable, most of all where that element is among its competing phases.", "r²SCAN can give a metal moments that are too large, or that the real one lacks, and can choose the wrong order."], "structure": {"cell": {"a": 4.84, "c": 7.896}, "sites": [["Nb", "1a", 0, 0, 0], ["Nb", "1a", 0, 0, 0.3913], ["Nb", "1b", "1/3", "2/3", 0.5333], ["Fe", "1c", "2/3", "1/3", 0.4508], ["Fe", "1c", "2/3", "1/3", 0.9524], ["Fe", "3d", 0.4972, 0.5028, 0.2028], ["Fe", "3d", 0.835, 0.165, 0.703], ["Rh", "1b", "1/3", "2/3", 0.9018]], "relaxed_in": "r²SCAN", "starting_structure": "a calculated one from the Alexandria database"}, "values": {"mean_charges_e": {"Nb": 1.0, "Fe": -0.28, "Rh": -0.79}, "charges_of_unlike_sites_e": {"Nb1": 1.13, "Nb2": 0.9, "Nb3": 0.98, "Fe1": -0.38, "Fe2": -0.12, "Fe3": -0.31, "Fe4": -0.26}, "mean_basin_volumes_Å3": {"Nb": 14.4, "Fe": 12.4, "Rh": 17.7}}, "ground_state": {"method": "r²SCAN", "program": "our DFT code", "energy_above_hull_meV_per_atom": 62, "magnetic_order": "ferrimagnetic"}, "run_times": {"this_property": ["Our DFT code, r²SCAN single point with Bader charges (12 atoms, 800 k-points, spin-polarised): 1.9 min on 16 vCPUs (Intel Xeon)."]}}